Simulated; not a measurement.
{"formula": "C14H20FNOS", "space_group": "P2_1", "property": "band gap", "method": {"name": "HSE06, without phonons or spin–orbit coupling, but for the values that name the coupling", "program": "dft", "known_error": "In our tests on crystals of molecules or rare-gas atoms, HSE06's gap was 2 to 4.6 eV narrower than our G₀W₀'s and 3.8 narrower than one measured band gap, though 0.3 above one edge of absorption."}, "notes": ["HSE06's band edges were sought on its k-mesh, at points where the ground state's bands lie at or near their edges, and where its own levels pointed to a narrower gap. So a place that symmetry doesn't fix is usually taken from those bands, and is only rough.", "Coordinates of k are in the reciprocal axes of the conventional cell."], "values": {"band_gap_eV": 4.81, "gap_type": "indirect, but nearly direct", "valence_top_at": "near k = (0.5, 0.42, −0.5)", "conduction_bottom_at": "zone-boundary point k = (0, 0.5, 0.5)", "least_direct_gap_eV": 4.83, "least_direct_gap_at": "zone-boundary point k = (0.5, 0.5, −0.5)", "band_gap_with_spin_orbit_eV": 4.81}, "structure": {"cell": {"a": 9.168, "b": 5.978, "c": 12.486, "beta": 104.47}, "sites": [["C", "2a", 0.0166, 0, 0.3088], ["C", "2a", 0.0319, 0.7848, 0.2701], ["C", "2a", 0.0935, 0.1469, 0.7647], ["C", "2a", 0.1267, 0.575, 0.688], ["C", "2a", 0.1174, 0.2883, 0.083], ["C", "2a", 0.1504, 0.1517, 0.3516], ["C", "2a", 0.1978, 0.156, 0.4787], ["C", "2a", 0.2328, 0.2266, 0.7592], ["C", "2a", 0.2528, 0.4395, 0.7221], ["C", "2a", 0.28, 0.21, 0.1087], ["C", "2a", 0.301, 0.9525, 0.5059], ["C", "2a", 0.2947, 0.9633, 0.0837], ["C", "2a", 0.372, 0.3536, 0.0483], ["C", "2a", 0.3916, 0.9635, 0.4186], ["H", "2a", 0.0481, 0.1805, 0.1208], ["H", "2a", 0.0842, -0.0198, 0.7962], ["H", "2a", 0.0705, 0.2845, -0.0066], ["H", "2a", 0.1109, 0.4604, 0.1107], ["H", "2a", 0.1019, 0.1522, 0.5158], ["H", "2a", 0.1423, 0.7232, 0.2674], ["H", "2a", 0.1403, 0.7421, 0.6579], ["H", "2a", 0.1238, 0.3209, 0.3195], ["H", "2a", 0.2268, 0.8588, 0.124], ["H", "2a", 0.2342, 0.7986, 0.4958], ["H", "2a", 0.2618, 0.3092, 0.5054], ["H", "2a", 0.2585, 0.9372, -0.0058], ["H", "2a", 0.364, 0.4975, 0.7198], ["H", "2a", 0.3219, 0.3429, 0.9595], ["H", "2a", 0.3726, 0.5284, 0.0731], ["H", "2a", 0.3737, 0.9565, 0.5896], ["H", "2a", 0.4118, 0.9074, 0.1113], ["H", "2a", 0.4233, 0.799, 0.394], ["H", "2a", 0.4935, 0.0643, 0.4484], ["H", "2a", 0.4885, 0.2955, 0.0646], ["O", "2a", 0.3406, 0.49, 0.2813], ["N", "2a", 0.2881, 0.0745, 0.3216], ["S", "2a", 0.3768, 0.2549, 0.2565], ["F", "2a", 0.354, 0.0918, 0.7924]], "relaxed_in": "r²SCAN+rVV10", "starting_structure": "a measured one from the Crystallography Open Database"}, "ground_state": {"method": "r²SCAN+rVV10", "program": "dft", "energy_above_hull_meV_per_atom": 174, "band_gap_eV": 3.8, "magnetic_order": "none"}, "notes_on_the_results": {"notes": ["Spin–orbit coupling doesn't change the gap in r²SCAN on this structure, and so is taken not to change HSE06's.", "The remaining notes are on the crystal's structure and ground state.", "Its volume ends 6% smaller than in the measured structure from which it began. The calculation leaves out thermal and zero-point expansion."]}, "run_times": {"this_property": ["HSE06 single point with band energies (76 atoms, 8 k-points, bands at 5 k-points): 37 s on 32 vCPUs (Intel Xeon).", "r²SCAN single point, 2 runs (76 atoms): 16 s (18 k-points) and 47 s (72 k-points) on 16 vCPUs (Intel Xeon).", "r²SCAN single point with band energies, 3 runs (76 atoms, 18 k-points): from 16 s (bands at 23 k-points) to 46 s (bands at 44 k-points) on 16 vCPUs, summing to 84 s.", "r²SCAN+SOC single point with band energies (76 atoms, 18 k-points, with a search for the band edges over many further k-points): 2.3 min on 16 vCPUs (Intel Xeon).", "Together these used 96 vCPU-minutes.", "Of these, the runs added for a study of the band edges with spin–orbit coupling (methods run: r²SCAN, r²SCAN+SOC) used 77 vCPU-minutes.", "A calculation may also rest on runs that weren't added for it."]}}